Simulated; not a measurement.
{"title": "H* + H* → H₂(g), at two neighbouring top atoms (N–H and N–H) on H-covered AlN(000-1)", "sort": "recombinative desorption", "process": "epitaxy on AlN from the vapour, or its doping, pretreatment or contamination", "equation": "H* + H* → H₂(g)", "surface": "H-covered AlN(000-1): the face that ends in N. Three top atoms in four bear H. The site is two neighbouring top atoms (N and N), which each bear H. In the equation, * marks a group on the surface.", "series": [{"series": "recombinative desorption, as the crystal changes (reaction: H* + H* → H₂(g); face: (000-1); cover of the other sites: H; site: two neighbouring top atoms)", "what_changes": "the crystal", "here": "AlN, at two neighbouring top atoms (N–H and N–H), with one top atom in four uncovered"}, {"series": "recombinative desorption, as the face changes (reaction: H* + H* → H₂(g); crystal: AlN; cover of the other sites: H)", "what_changes": "the face", "here": "(000-1), at two neighbouring top atoms (N–H and N–H), with one top atom in four uncovered"}, {"series": "recombinative desorption, as the reaction changes (crystal: AlN; face: (000-1); cover of the other sites: H; site: two neighbouring top atoms)", "what_changes": "the reaction", "here": "H* + H* → H₂(g), at two neighbouring top atoms (N–H and N–H), with one top atom in four uncovered"}], "method": {"slab": "The slab has 8 atomic layers, and was built at the bulk's r²SCAN+rVV10 lattice constants. Its lowest two layers are held, as is the underside's ending of H on three dangling bonds in four and NH₃ on the fourth. The top's reconstruction and cover were chosen, and weren't tested against others. For this record DFT relaxed all but the 45 held atoms of the slab's 126 (Al₄₈N₅₁H₂₇), in a periodic cell of 10.75 by 10.75 Å at 120° (1.00 nm²) that is 25 Å high.", "dft": "Plane-wave PAW DFT in our DFT code, with a cutoff of 510 eV (around which the plane waves fade out), a 2×2 mesh of k-points shifted from Γ by 0.5 and 0.5 of a step, Gaussian smearing of 0.02 eV and a dipole correction. Each gas is one molecule in a box, at the same cutoff. Structures were converged on r²SCAN+rVV10's own forces, to 0.03 eV/Å unless a doubt says otherwise, by our optimiser, in which a learned potential only chooses the next point. Each energy is then a single point with a search for lower electronic states, magnetic ones included. The values in HSE06-D3(BJ), rev-vdW-DF2 and RPBE are such single points on r²SCAN+rVV10's structures, and not those methods' own minima or saddles. RPBE has no dispersion term, so can put a state that dispersion binds, as it does a large adsorbed molecule, far too high.", "search": "Paths were searched with the potential PET-MAD (PET-MAD-S 1.6, learned from r²SCAN without spin), with D3(BJ) added. From 1 choice of reacting atoms it relaxed 95 poses with the bonds half made, tried to climb from 1 of them to saddles, and drove the bonds from 10 other starts, and found 10 paths, repeats included. 2 of the lowest paths were then tried in DFT. The record gives one that runs downhill from the gas if there is one, and otherwise the lowest, preferring those without side reactions. Each saddle has a negative curvature in DFT, and was followed down on both sides. A lower path, or another reaction altogether, may exist.", "zero_point_terms": "They are harmonic, from the vibrations of 9 atoms at and around the reacting bonds, with all the others held. Each is for r²SCAN+rVV10's own states, and needn't suit a method whose value is between others.", "warnings": "The optimiser's points go through the program's interface for dynamics, which can warn of a trajectory's energy whenever the search jumps to an unrelated structure. A real change of electronic state at a given structure shows against its single point, and is then listed as a doubt."}, "known_errors": ["This sort of step missed our check against measurements. Against 6 measured barriers to the desorption of H₂ from Si, Ge and diamond, and of HCl and HBr from Ge, with zero-point terms added and the lowest of our mechanisms for each, r²SCAN+rVV10 was off by 0.33 eV on average (15% of their mean size), and too high in 4. On the same structures the error was 0.34 eV (15%) in HSE06-D3(BJ), 0.43 eV (19%) in rev-vdW-DF2, 0.49 eV (21%) in RPBE. Of 8 differences over 0.3 eV between those cases, r²SCAN+rVV10 had the right sign in 8, and was off by 0.63 eV (39%) on average. Most of the references rest on desorption peaks with an assumed prefactor, and are uncertain by about 15%. The largest misses, on diamond, are each for one mechanism. ", "In 94 random steps of this kind, a second search with two to four times the tries found a path more than 0.1 eV lower, or one with no barrier, in 6, where barriers averaged 1.0 eV. Six slower ones hadn't ended, and neither search can find a mechanism that wasn't among its routes.", "On our structures, mostly of non-metals, VASP's single points repeated 133 of r²SCAN+rVV10's barriers to 0.008 eV on average (1% of their mean size), and 159 reaction energies to 0.012 eV (1%). A finer k-mesh moved such values by under 0.01 eV on average (under 1%), and by 0.17 eV at most.", "Energies are electronic ones, extrapolated to no smearing, with no zero-point, thermal or entropy terms and no spin–orbit coupling. They hold for this slab and coverage, and the slab's size wasn't varied for this case."], "doubts": ["Some of these results are doubtful; see the notes after them."], "reacting_bonds": {"site_and_mechanism": "the two groups join and leave", "bonds_to_form": ["H125–H126"], "bonds_to_break": ["N5–H125", "N3–H126"]}, "outcome": "One saddle was found on the path.", "values": [{"quantity": "barrier", "definition": "The energy of the saddle less that of the surface before the step.", "eV": {"r²SCAN+rVV10": 5.31, "HSE06-D3(BJ)": 5.71, "rev-vdW-DF2": 5.01, "RPBE": 5.13}, "agreement": "The slab's 3 methods with dispersion span 0.70 eV, or 13% of r²SCAN+rVV10's value.", "zero_point_term_to_add_eV": {"r²SCAN+rVV10": -0.3}}, {"quantity": "reverse barrier"}, {"quantity": "reaction energy", "definition": "The energy of the products apart less that of the surface before the step. It's negative where the step releases energy. The surface after is the lowest of 2 relaxed forms.", "eV": {"r²SCAN+rVV10": 4.81, "HSE06-D3(BJ)": 5.19, "rev-vdW-DF2": 4.73, "RPBE": 4.52}, "agreement": "The slab's 3 methods with dispersion agree on the sign, and span 0.46 eV, or 10% of r²SCAN+rVV10's value. RPBE, without dispersion, has the same sign as r²SCAN+rVV10.", "zero_point_term_to_add_eV": {"r²SCAN+rVV10": -0.36}}, {"quantity": "reaction energy before anything leaves", "definition": "The energy of the path's end less that of the surface before the step.", "eV": {"r²SCAN+rVV10": 4.76, "HSE06-D3(BJ)": 5.1, "rev-vdW-DF2": 4.67, "RPBE": 4.55}, "agreement": "The slab's 3 methods with dispersion agree on the sign, and span 0.43 eV, or 9% of r²SCAN+rVV10's value. RPBE, without dispersion, has the same sign as r²SCAN+rVV10.", "zero_point_term_to_add_eV": {"r²SCAN+rVV10": -0.32}}, {"quantity": "desorption energy of what leaves", "definition": "The energy of the products apart less that of the path's end. It includes the surface's relaxation afterwards, and no barrier to it was searched for.", "eV": {"r²SCAN+rVV10": 0.05, "HSE06-D3(BJ)": 0.08, "rev-vdW-DF2": 0.05, "RPBE": -0.04}, "agreement": "The slab's 3 methods with dispersion agree on the sign, and span 0.03 eV. RPBE, without dispersion, has the opposite sign to r²SCAN+rVV10.", "zero_point_term_to_add_eV": {"r²SCAN+rVV10": -0.04}}], "notes": ["rev-vdW-DF2's values are less sure, since the program warned of the saddle (changed order)."], "states": {"about": "All of these are r²SCAN+rVV10's, unless a key names another method. An atom's number is its place in the cell, and a bonded neighbour is any atom within about 1.3 times the sum of the covalent radii, which at a saddle can be a mere contact. Energies count from the surface before the step, with any arriving gas far away. An imaginary wavenumber is from DFT's curvature along a direction that the optimiser's model gave, so its size is a lower limit. Stiff vibrations are the harmonic ones above 1300 cm⁻¹, of the atoms around the reacting bonds alone. Atoms' moments are Hirshfeld's. A slab's gap and edges are those of the whole thin slab at its k-points, surface states and underside included, so they aren't the material's own. Those points omit Γ, so they can overstate even the slab's gap, and serve only to compare states. Where a molecule has no bound empty level, its LUMO is a state of its box. The dipole is the whole cell's, and is positive where its positive end is on top.", "in_order": [{"state": "the surface before the step", "is": "a minimum", "energy_eV": 0.0, "lengths_Å": {"H125–H126": 3.13, "N5–H125": 1.02, "N3–H126": 1.02}, "stiff_vibrations_per_cm": [3429, 3430], "bonded_neighbours_Å": {"N3": "H126 1.02, Al14 1.89, Al17 1.91, Al15 1.91", "N5": "H125 1.02, Al18 1.89, Al19 1.91, Al15 1.91", "H125": "N5 1.02", "H126": "N3 1.02"}, "bader_charges_e": {"N3": -2.03, "N5": -2.03, "H125": 0.34, "H126": 0.34}, "gap_eV": {"r²SCAN+rVV10": 3.64, "HSE06-D3(BJ)": 4.09}, "band_edges_from_the_vacuum_eV": {"r²SCAN+rVV10": {"highest_filled": -4.29, "lowest_empty": -0.66}, "HSE06-D3(BJ)": {"highest_filled": -4.78, "lowest_empty": -0.68}}, "dipole_e_Å": 1.0}, {"state": "the path's start", "is": "a minimum", "energy_eV": 0.0, "lengths_Å": {"H125–H126": 3.13, "N5–H125": 1.02, "N3–H126": 1.02}}, {"state": "the saddle", "is": "a saddle", "energy_eV": 5.31, "lengths_Å": {"H125–H126": 0.82, "N5–H125": 1.87, "N3–H126": 1.97}, "angles_deg": {"N5–H125–H126": 129, "N3–H126–H125": 123}, "imaginary_wavenumber_per_cm": 458, "stiff_vibrations_per_cm": [3051], "bonded_neighbours_Å": {"N3": "Al14 1.84, Al15 1.84, Al17 1.86", "N5": "Al18 1.85, Al15 1.85, Al19 1.86", "H125": "H126 0.82", "H126": "H125 0.82"}, "bader_charges_e": {"N3": -1.89, "N5": -1.9, "H125": 0.02, "H126": -0.01}, "moments_muB": {"cell": 0.0, "N3": -0.54, "N5": 0.51}, "gap_eV": {"r²SCAN+rVV10": 0.28, "HSE06-D3(BJ)": 0.99}, "dipole_e_Å": 0.87}, {"state": "the path's end", "is": "a minimum", "energy_eV": 4.76, "lengths_Å": {"H125–H126": 0.74, "N5–H125": 2.99, "N3–H126": 3.28}, "stiff_vibrations_per_cm": [4391], "bonded_neighbours_Å": {"N3": "Al14 1.86, Al15 1.87, Al17 1.88", "N5": "Al18 1.86, Al15 1.87, Al19 1.88", "H125": "H126 0.74", "H126": "H125 0.74"}, "bader_charges_e": {"N3": -1.83, "N5": -1.83, "H125": 0.0, "H126": 0.0}, "moments_muB": {"cell": 2.0, "N3": 0.68, "N5": 0.67}, "gap_eV": {"r²SCAN+rVV10": 0.62, "HSE06-D3(BJ)": 1.45}, "dipole_e_Å": 0.8}, {"state": "the surface after the step", "is": "a minimum", "bonded_neighbours_Å": {"N3": "Al14 1.86, Al15 1.87, Al17 1.88", "N5": "Al18 1.86, Al15 1.87, Al19 1.88"}, "bader_charges_e": {"N3": -1.83, "N5": -1.83}, "moments_muB": {"cell": 2.0, "N3": 0.68, "N5": 0.68}, "gap_eV": {"r²SCAN+rVV10": 0.6, "HSE06-D3(BJ)": 1.43}, "band_edges_from_the_vacuum_eV": {"r²SCAN+rVV10": {"highest_filled": -4.65, "lowest_empty": -4.05}, "HSE06-D3(BJ)": {"highest_filled": -5.07, "lowest_empty": -3.64}}, "dipole_e_Å": 0.79}, {"state": "the leaving gas", "is": "a molecule of H₂", "lengths_Å": {"H125–H126": 0.74}, "stiff_vibrations_per_cm": [4433], "bonded_neighbours_Å": {"H125": "H126 0.74", "H126": "H125 0.74"}, "bader_charges_e": {"H125": 0.0, "H126": 0.0}, "homo_lumo_gap_eV": {"r²SCAN+rVV10": 10.91, "HSE06-D3(BJ)": 11.49}}]}, "structures": {"about": "Positions in Å of the reacting groups and the atoms that hold them, with the vacuum along +z. The slab is periodic in its plane, so two bonded atoms may be printed a cell apart. The minima and saddles are r²SCAN+rVV10's.", "the path's start": "N3 -0.90 1.55 16.33; N5 1.79 3.10 16.33; Al14 -1.79 0.00 15.73; Al15 0.93 1.49 15.77; Al17 -1.86 3.10 15.77; Al18 3.58 3.10 15.73; Al19 0.93 4.71 15.77; H125 1.81 3.10 17.36; H126 -0.90 1.54 17.36", "the saddle": "N3 -0.89 1.56 16.15; N5 1.78 3.10 16.15; Al14 -1.79 0.01 15.75; Al15 0.92 1.51 15.76; Al17 -1.85 3.10 15.77; Al18 3.58 3.11 15.75; Al19 0.93 4.71 15.76; H125 0.90 2.46 17.67; H126 0.20 2.03 17.73", "the path's end": "N3 -0.90 1.55 16.13; N5 1.79 3.11 16.13; Al14 -1.81 -0.02 15.73; Al15 0.94 1.48 15.77; Al17 -1.86 3.12 15.77; Al18 3.61 3.11 15.72; Al19 0.92 4.73 15.77; H125 0.61 3.17 18.87; H126 0.00 2.77 19.04"}, "notes_on_the_results": {"doubts": ["A lower electronic state turned up at the path's end, and was relaxed there. The path itself was followed in a higher one.", "The total spin changes between the saddle and the path's end. The crossing between the spin states wasn't calculated, and may lie higher or slow the step.", "The single point of the saddle, whose energy is the one used, lies 0.20 eV below the run that made its structure, so the two are probably in different electronic states."]}, "run_times": ["relaxations with the learned potential PET-MAD and D3(BJ) (126 atoms): 39 s on 8 vCPUs (AMD EPYC).", "search for the step's paths with the learned potential PET-MAD and D3(BJ) (126 atoms): 624 s on 16 vCPUs (AMD EPYC).", "r²SCAN+rVV10 relaxation in our DFT code, with the learned potential PET-MAD choosing the steps, 5 runs (124 to 126 atoms): 83 to 546 s each on 16 vCPUs (AMD EPYC, AMD EPYC 9755, Intel Xeon).", "r²SCAN+rVV10 single point in our DFT code, with a search for lower electronic states, 9 runs (124 to 126 atoms): 66 to 611 s each on 16 vCPUs (AMD EPYC, Intel Xeon, Intel Xeon 6975P-C).", "r²SCAN+rVV10 search for saddles and their ends in our DFT code, with the learned potential PET-MAD choosing the steps, 2 runs (126 atoms): 623 to 21,742 s each on 16 vCPUs (Intel Xeon).", "r²SCAN+rVV10 relaxation of a molecule in our DFT code, with the learned potential PET-MAD choosing the steps (2 atoms): 41 s on 8 vCPUs (Intel Xeon).", "r²SCAN+rVV10 single point of a molecule in our DFT code, with a search for lower electronic states (2 atoms): 61 s on 8 vCPUs (Intel Xeon).", "rev-vdW-DF2 single point of a molecule in our DFT code, with a search for lower electronic states (2 atoms): 26 s on 8 vCPUs (Intel Xeon).", "RPBE single point of a molecule in our DFT code, with a search for lower electronic states (2 atoms): 15 s on 8 vCPUs (Intel Xeon).", "HSE06-D3(BJ) single point of a molecule in our DFT code, with a search for lower electronic states (2 atoms): 25 s on 8 vCPUs (Intel Xeon).", "rev-vdW-DF2 single point in our DFT code, with a search for lower electronic states (126 atoms): 75 s on 16 vCPUs (Intel Xeon).", "RPBE single point in our DFT code, with a search for lower electronic states (126 atoms): 59 s on 16 vCPUs (Intel Xeon).", "HSE06-D3(BJ) single point in our DFT code, with a search for lower electronic states (126 atoms): 243 s on 16 vCPUs (AMD EPYC).", "rev-vdW-DF2 single points on 3 structures in our DFT code, with a search for lower electronic states (126 atoms): 955 s on 16 vCPUs (AMD EPYC).", "RPBE single points on 3 structures in our DFT code, with a search for lower electronic states (126 atoms): 916 s on 16 vCPUs (Intel Xeon).", "HSE06-D3(BJ) single points on 3 structures in our DFT code, with a search for lower electronic states (126 atoms): 56 s on one H100.", "r²SCAN+rVV10 force constants by finite differences in our DFT code, 4 runs (124 to 126 atoms): 443 to 1,205 s each on 16 vCPUs (AMD EPYC, Intel Xeon).", "r²SCAN+rVV10 force constants by finite differences in our DFT code (2 atoms): 62 s on 8 vCPUs (Intel Xeon)."]}